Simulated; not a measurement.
{"formula": "Ti2Cu3Si", "space_group": "P6_3/mmc", "property": "magnetic moments under pressure", "method": {"name": "r²SCAN, from cells of slightly less and more volume with the shape and atoms relaxed, at 0 K", "program": "dft", "known_error": "In our tests of r²SCAN on three strongly magnetic metals, the net moment's fall with pressure was within 12% of the measured one in two of them, but three times too small in YFe₂, and in 29 crystals whose d ln m/d ln V was 1 or more, another meta-GGA found no magnetic order in half, and typically differed by a factor of two in the rest."}, "notes": ["The remaining notes are on the crystal's structure and ground state.", "r²SCAN can give a metal moments that are too large, or that the real one lacks, and can choose the wrong order."], "values": {"log_moment_slope_with_log_volume": 0.51, "hydrostatic_bulk_modulus_GPa": 160}, "structure": {"cell": {"a": 4.868, "c": 7.753}, "sites": [["Ti", "4f", "1/3", "2/3", 0.0603], ["Cu", "6h", 0.8307, 0.6614, 0.25], ["Si", "2a", 0, 0, 0]], "relaxed_in": "r²SCAN", "starting_structure": "a calculated one from the Alexandria database"}, "ground_state": {"method": "r²SCAN", "program": "dft", "energy_above_hull_meV_per_atom": 11, "magnetic_order": "ferromagnetic"}, "notes_on_the_results": {"notes": ["With 2% less and more volume (steps of 0.02 in ln V), and the shape and atoms relaxed, in the same magnetic order, the pressure changes by +3.35 and −3.05 GPa, which is a bulk modulus of 160 GPa. Each 1% of volume changes a by 0.33% and c by 0.34%.", "The integral of the spin density's size, which is 0.49 μB per atom, changes by −0.99% when squeezed and by +1.05% when stretched, so d ln m/d ln V is 0.51. The net moment changes by −0.020 and +0.021 μB per formula unit."]}, "run_times": {"this_property": ["r²SCAN relaxation in a fixed cell, 5 runs (12 atoms, 700 k-points, spin-polarised): from 19 s (1 step) to 28 s (2 steps) on 16 vCPUs (Intel Xeon), summing to 2.0 min."]}}